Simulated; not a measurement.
{"formula": "C21H17ClFN3O2", "space_group": "P1", "property": "Bader charges", "method": {"name": "r²SCAN+rVV10, with Bader's analysis of the density", "program": "our DFT code", "known_error": "In our tests on over 100 crystals, our DFT code's and VASP's mean charges of an element differed by 0.01 e in the median, and by about 0.3 e at most, in perchlorates, where our DFT code's match a calculation with all the electrons."}, "notes": ["Sites are numbered by element in the order of the structure's list, and are given only where an element's atoms differ by 0.05 e or more.", "A Bader charge is not an oxidation state: in a salt it's usually smaller, and in an alloy it also counts how the atoms share the space.", "Our own script averages the atoms' charges, and gives any maximum of the density on a bond between two like atoms of a non-metal or metalloid to those atoms.", "The remaining notes are on the crystal's structure and ground state.", "In a crystal of molecules, the gap in r²SCAN+rVV10 was typically 35 to 45% narrower than by G₀W₀ in our tests."], "structure": {"cell": {"a": 5.844, "b": 8.238, "c": 10.158, "alpha": 109.28, "beta": 104.48, "gamma": 91.93}, "sites": [["C", "1a", 0, 0, 0], ["C", "1a", 0.0063, 0.1147, 0.6018], ["C", "1a", 0.0698, 0.0178, 0.1457], ["C", "1a", 0.1904, 0.2293, 0.6017], ["C", "1a", 0.295, 0.6353, 0.2732], ["C", "1a", 0.3126, 0.7641, 0.406], ["C", "1a", 0.37, 0.3409, 0.7361], ["C", "1a", 0.4635, 0.6351, 0.1978], ["C", "1a", 0.5033, 0.8952, 0.4638], ["C", "1a", 0.51, 0.538, 0.6186], ["C", "1a", 0.6249, 0.1066, 0.0291], ["C", "1a", 0.6529, 0.7672, 0.2572], ["C", "1a", 0.6759, 0.8991, 0.3906], ["C", "1a", 0.7016, 0.5682, 0.868], ["C", "1a", 0.6982, 0.1263, 0.175], ["C", "1a", 0.7445, 0.5232, 0.5758], ["C", "1a", 0.7783, 0.0432, 0.9456], ["C", "1a", 0.8793, 0.0353, 0.4577], ["C", "1a", 0.9184, 0.0806, 0.2313], ["C", "1a", 0.9477, 0.5663, 0.8394], ["C", "1a", 0.9488, 0.6142, 0.7084], ["H", "1a", 0.0841, 0.6519, 0.9342], ["H", "1a", 0.1105, 0.9495, 0.9283], ["H", "1a", 0.182, 0.7609, 0.4647], ["H", "1a", 0.2396, 0.9823, 0.1931], ["H", "1a", 0.3603, 0.4703, 0.5257], ["H", "1a", 0.4474, 0.5317, 0.0953], ["H", "1a", 0.4835, 0.6746, 0.6599], ["H", "1a", 0.4584, 0.1444, 0.9806], ["H", "1a", 0.5178, 0.9959, 0.5669], ["H", "1a", 0.5869, 0.1796, 0.2457], ["H", "1a", 0.6593, 0.7014, 0.907], ["H", "1a", 0.6988, 0.5097, 0.9492], ["H", "1a", 0.7443, 0.5801, 0.4928], ["H", "1a", 0.7667, 0.3856, 0.5335], ["H", "1a", 0.7872, 0.7648, 0.2002], ["H", "1a", 0.9765, 0.0888, 0.6937], ["H", "1a", 0.9935, 0.434, 0.8187], ["O", "1a", 0.0987, 0.7223, 0.7108], ["O", "1a", 0.3752, 0.3134, 0.8493], ["N", "1a", 0.1811, 0.2214, 0.4668], ["N", "1a", 0.52, 0.4696, 0.7349], ["N", "1a", 0.9925, 0.1039, 0.3813], ["Cl", "1a", 0.0613, 0.4679, 0.2013], ["F", "1a", 0.7073, 0.0208, 0.8031]], "relaxed_in": "r²SCAN+rVV10", "starting_structure": "a measured one from the Crystallography Open Database"}, "values": {"mean_charges_e": {"C": 0.23, "H": 0.08, "O": -1.22, "N": -0.95, "Cl": -0.25, "F": -0.69}, "charges_of_unlike_sites_e": {"C1": 0.01, "C2": -0.01, "C3": 0.0, "C4": 0.5, "C5": 0.02, "C6": 0.0, "C7": 1.51, "C8": 0.0, "C9": -0.02, "C10": 0.35, "C11": 0.02, "C12": -0.03, "C13": 0.0, "C14": 0.36, "C15": -0.01, "C16": -0.03, "C17": 0.46, "C18": 0.38, "C19": 0.36, "C20": -0.04, "C21": 1.02, "H1": 0.04, "H2": 0.12, "H3": 0.1, "H4": 0.08, "H5": 0.11, "H6": 0.11, "H7": 0.05, "H8": 0.14, "H9": 0.09, "H10": 0.08, "H11": 0.03, "H12": 0.08, "H13": 0.05, "H14": 0.04, "H15": 0.06, "H16": 0.13, "H17": 0.07, "N1": -0.69, "N2": -1.27, "N3": -0.89}, "mean_basin_volumes_Å3": {"C": 9.7, "H": 6.3, "O": 18.8, "N": 12.1, "Cl": 31.3, "F": 16.0}}, "ground_state": {"method": "r²SCAN+rVV10", "program": "our DFT code", "energy_above_hull_meV_per_atom": 278, "magnetic_order": "none"}, "notes_on_the_results": {"notes": ["The basins leave out 3% of the cell, where the density is under 0.001 electrons per bohr³."]}, "run_times": {"this_property": ["Our DFT code, r²SCAN+rVV10 single point with Bader charges (45 atoms, 112 k-points): 37 s on 16 vCPUs (AMD EPYC)."]}}